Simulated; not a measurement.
{"formula": "ZrCu2Al5", "space_group": "I4/mmm", "property": "plasma frequency and Fermi velocity", "method": {"name": "r²SCAN", "program": "The DFT code and BoltzTraP2 26.3.1", "known_error": "In our tests on 28 metals, its plasma frequencies missed the measured ones by 13% in the median and were mostly too high, most of all in the magnets Fe and FeSn, at 1.7 and 2.6 times the measured."}, "notes": ["BoltzTraP2 interpolated the bands from 387 irreducible k-points. The sums over the Fermi surface are at 300 K, without spin–orbit coupling. The plasma frequency is Drude's, unscreened. All electrons are taken to have one mean free path λ, which isn't calculated. Correlations that make electrons heavier are left out."], "values": {"plasma_frequency_eV": 5.15, "rms_fermi_velocity_1e5_m_per_s": 7.91, "resistivity_times_mean_free_path_1e-16_ohm_m2": 16.2, "lowest_plasma_frequency_eV": 3.42, "highest_plasma_frequency_eV": 5.82, "resistivity_times_mean_free_path_along_best_axis_1e-16_ohm_m2": 13.0, "resistivity_times_mean_free_path_along_worst_axis_1e-16_ohm_m2": 31.8}, "structure": {"cell": {"a": 4.077, "c": 14.454}, "sites": [["Zr", "2a", 0, 0, 0], ["Cu", "4e", 0, 0, 0.2434], ["Al", "2b", 0, 0, 0.5], ["Al", "8g", 0, 0.5, 0.1442]], "relaxed_in": "r²SCAN", "starting_structure": "a calculated one, made by putting other elements into a structure from the Materials Project or the Crystallography Open Database and relaxing it with the learned potential PET-OMat"}, "ground_state": {"method": "r²SCAN", "program": "dft", "energy_above_hull_meV_per_atom": 19, "magnetic_order": "none"}, "notes_on_the_results": {"notes": ["The plasma frequency is 5.82 eV in the ab plane and 3.42 along c, with a root mean square of 5.15. On their own k-mesh, these sums have 0.24 states per eV and atom at the Fermi level.", "The resistivity times λ is 13.0 × 10⁻¹⁶ Ω m² in the ab plane and 31.8 along c, with a harmonic mean of 16.2."]}, "run_times": {"this_property": ["r²SCAN single point with band energies, 2 runs (8 atoms, 400 k-points): 11 s (bands at 65 k-points) and 14 s (bands at 161 k-points) on 4 vCPUs (AMD EPYC).", "r²SCAN single point with band energies, 3 runs (8 atoms, 400 k-points): from 6 s to 7 s (both of those: bands at 320 k-points) on 16 vCPUs (AMD EPYC), summing to 20 s.", "BoltzTraP2, band interpolation and Boltzmann transport, 3 runs (8 atoms, 3 bands): from 9 s (65 irreducible k-points) to 10 s (387 irreducible k-points) on 4 vCPUs (AMD EPYC), summing to 28 s.", "Together these used 8.9 vCPU-minutes."]}}